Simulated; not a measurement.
{"formula": "ZnMn2F6", "space_group": "Pnnm", "property": "band gap", "method": {"name": "HSE06, without phonons or spin–orbit coupling", "program": "dft"}, "notes": ["Excitations within a partly filled d shell can absorb light far below this gap.", "Coordinates of k are in the reciprocal axes of the conventional cell.", "The remaining notes are on the crystal's structure and ground state.", "r²SCAN+U can choose the wrong magnetic order, or give one to a crystal that really has none."], "structure": {"cell": {"a": 4.919, "b": 5.455, "c": 8.947}, "sites": [["Zn", "2a", 0, 0, 0], ["Mn", "4f", 0, 0.5, 0.1884], ["F", "4g", 0.1936, 0.3219, 0], ["F", "8h", 0.2237, 0.8377, 0.1657]], "relaxed_in": "r²SCAN+U (U = 1.7 eV on Mn)", "starting_structure": "a calculated one from the Alexandria database"}, "values": {"band_gap_eV": 4.79, "gap_type": "indirect, but nearly direct", "valence_top_at": "zone-boundary point k = (0.5, 0.5, 0.5)", "conduction_bottom_at": "Γ", "least_direct_gap_eV": 4.8, "least_direct_gap_at": "Γ", "sizes_of_the_largest_moments_within_atomic_spheres_μB": {"Mn": 4.25}}, "ground_state": {"method": "r²SCAN+U", "program": "dft", "energy_above_hull_meV_per_atom": 32, "band_gap_eV": 3.6, "magnetic_order": "antiferromagnetic"}, "notes_on_the_results": {"notes": ["The remaining notes are on the crystal's structure and ground state.", "Another structure of this formula, one from Alexandria in space group P4_2/mnm, lies 29 meV per atom below the crystal."], "on_the_method": {"known_error": "We have no test on such salts of divalent manganese, and in our tests on ten ionic halides without moments, to which it gave 4 to 6 eV, HSE06 was 1.1 to 2.6 eV narrower than the measured band gap."}}, "run_times": {"this_property": ["HSE06 single point with band energies (18 atoms, 24 k-points, bands at 5 k-points, spin-polarised): 37 s on 16 vCPUs (AMD EPYC)."]}}